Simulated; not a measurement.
{"formula": "La5Y3O12", "space_group": "I2_12_12_1", "property": "electric field gradients and quadrupole couplings", "method": {"name": "r²SCAN", "program": "dft", "known_error": "In our tests on 74 crystals, 83 quadrupole couplings of various elements lay typically 10% from the measured ones, and within 25% four times in five, though small ones can be far off."}, "notes": ["The gradients are for atoms at rest. Vzz is the tensor's principal value of largest size. A coupling is the size of eQVzz/h, for the isotope's tabulated quadrupole moment Q (Stone, IAEA, INDC(NDS)-0833, 2021). A site's number counts its element's sites in the structure's order.", "The remaining notes are on the crystal's structure and ground state.", "The gap in r²SCAN is typically 20 to 30% too narrow, by our tests."], "caution": "Some of these results are doubtful; see the notes after them.", "structure": {"cell": {"a": 11.066, "b": 11.075, "c": 11.144}, "sites": [["La", "4a", 0.2182, 0, 0.25], ["La", "4a", 0.7222, 0, 0.25], ["La", "4b", 0.25, 0.7813, 0], ["La", "4c", 0, 0.25, 0.2144], ["La", "4c", 0, 0.25, 0.7217], ["Y", "4b", 0.25, 0.2848, 0], ["Y", "8d", 0.0003, 0.0039, 0.9976], ["O", "8d", 0.0932, 0.1317, 0.3735], ["O", "8d", 0.1038, 0.3591, 0.8761], ["O", "8d", 0.126, 0.0945, 0.6355], ["O", "8d", 0.1281, 0.4026, 0.1291], ["O", "8d", 0.1346, 0.3746, 0.5964], ["O", "8d", 0.14, 0.1333, 0.0901]], "relaxed_in": "r²SCAN", "starting_structure": "a guess, made by putting other elements into another crystal's structure, and relaxing or resizing it with learned potentials"}, "values": {"sites": {"La1": {"Vzz_1e21_V_per_m2": -16.1, "asymmetry": 0.95, "Vzz_axis": "at 47° to its shortest bond (to O)", "isotope": "139La", "quadrupole_coupling_size_MHz": 80.2, "highest_NQR_line_MHz": 15.5}, "La2": {"Vzz_1e21_V_per_m2": -18.9, "asymmetry": 0.5, "Vzz_axis": "at 45° to its shortest bond (to O)", "isotope": "139La", "quadrupole_coupling_size_MHz": 94.3, "highest_NQR_line_MHz": 19.7}, "La3": {"Vzz_1e21_V_per_m2": 15.2, "asymmetry": 0.94, "Vzz_axis": "at 82° to its shortest bond (to O)", "isotope": "139La", "quadrupole_coupling_size_MHz": 75.6, "highest_NQR_line_MHz": 14.7}, "La4": {"Vzz_1e21_V_per_m2": 12.7, "asymmetry": 0.81, "Vzz_axis": "at 32° to its shortest bond (to O)", "isotope": "139La", "quadrupole_coupling_size_MHz": 63.2, "highest_NQR_line_MHz": 12.6}, "La5": {"Vzz_1e21_V_per_m2": 13.6, "asymmetry": 0.87, "Vzz_axis": "at 82° to its shortest bond (to O)", "isotope": "139La", "quadrupole_coupling_size_MHz": 67.9, "highest_NQR_line_MHz": 13.4}, "Y1": {"Vzz_1e21_V_per_m2": -5.72, "asymmetry": 0.6}, "Y2": {"Vzz_1e21_V_per_m2": 11.6, "asymmetry": 0.26}, "O1": {"Vzz_1e21_V_per_m2": 1.98, "asymmetry": 0.19, "isotope": "17O", "quadrupole_coupling_size_MHz": 1.22, "highest_NQR_line_MHz": 0.365}, "O2": {"Vzz_1e21_V_per_m2": 2.14, "asymmetry": 0.17, "isotope": "17O", "quadrupole_coupling_size_MHz": 1.32, "highest_NQR_line_MHz": 0.395}, "O3": {"Vzz_1e21_V_per_m2": 1.73, "asymmetry": 0.46, "isotope": "17O", "quadrupole_coupling_size_MHz": 1.07, "highest_NQR_line_MHz": 0.308}, "O4": {"Vzz_1e21_V_per_m2": 1.37, "asymmetry": 0.98, "isotope": "17O", "quadrupole_coupling_size_MHz": 0.851, "highest_NQR_line_MHz": 0.226}, "O5": {"Vzz_1e21_V_per_m2": 1.76, "asymmetry": 0.24, "isotope": "17O", "quadrupole_coupling_size_MHz": 1.09, "highest_NQR_line_MHz": 0.324}, "O6": {"Vzz_1e21_V_per_m2": 1.8, "asymmetry": 0.97, "isotope": "17O", "quadrupole_coupling_size_MHz": 1.11, "highest_NQR_line_MHz": 0.296}}}, "ground_state": {"method": "r²SCAN", "program": "dft", "energy_above_hull_meV_per_atom": 28, "magnetic_order": "none"}, "notes_on_the_results": {"notes": ["Where the asymmetry is near 1, Vzz's sign and axis say little."]}, "run_times": {"this_property": ["r²SCAN single point with electric field gradients (40 atoms, 72 k-points): 32 s on 16 vCPUs (AMD EPYC)."]}}